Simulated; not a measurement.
{"formula": "KMnTiS3", "space_group": "P-1", "property": "refractive index and optical absorption", "method": {"name": "r²SCAN by independent particles, moved to HSE06's gap, without excitons, local fields, phonons or spin–orbit coupling", "program": "dft", "known_error": "We have no test on magnets, and in our tests on 54 other crystals with direct gaps over 1.2 eV, it missed the refractive index measured below the gap by 3% on average."}, "notes": ["HSE06 can hold up moments and open a false gap in a compound that is really a metal, as many with one d electron or a mixed valence are.", "The onsets share the error of HSE06's gap. In our tests on 44 magnetic insulators of 3d metals, HSE06 missed the measured gap, mostly an edge of absorption, by 0.7 eV on average, and was usually too wide.", "Coordinates of k are in the reciprocal axes of the conventional cell.", "The remaining notes are on the crystal's structure and ground state.", "r²SCAN can choose the wrong magnetic order, or give one to a crystal that really has none."], "caution": "Some of these results are doubtful; see the notes after them.", "structure": {"cell": {"a": 7.377, "b": 7.398, "c": 10.469, "alpha": 69.49, "beta": 84.59, "gamma": 75.19}, "sites": [["K", "2i", 0.4856, 0.0057, 0.2522], ["K", "2i", 0.4872, 0.5027, 0.2478], ["Mn", "2i", 0.0677, 0.3538, 0.7446], ["Mn", "2i", 0.0723, 0.8529, 0.761], ["Ti", "1a", 0, 0, 0], ["Ti", "1c", 0, 0.5, 0], ["Ti", "2i", 0.002, 0.2456, 0.5107], ["S", "2i", 0.122, 0.3452, 0.2502], ["S", "2i", 0.1306, 0.8459, 0.2489], ["S", "2i", 0.2293, 0.9219, 0.5522], ["S", "2i", 0.2299, 0.2163, 0.9493], ["S", "2i", 0.2342, 0.4241, 0.5435], ["S", "2i", 0.2398, 0.7105, 0.9584]], "relaxed_in": "r²SCAN", "starting_structure": "a calculated one from the Alexandria database"}, "values": {"refractive_index_at_long_wavelengths": 2.56, "electronic_permittivity": 6.57, "refractive_index_at_589_nm": 3.04, "refractive_index_at_589_nm_by_polarisation": {"at 6° from a": 2.32, "at 12° from b": 2.58, "nearly perpendicular to the ab plane": 3.99}, "birefringence_at_long_wavelengths": 0.562, "birefringence_at_589_nm": 1.668, "abbe_number": null, "onset_of_direct_absorption_at_1_per_μm_eV": 1.81, "onset_above_band_gap_eV": 0.14, "onset_of_direct_absorption_at_10_per_μm_eV": 1.87, "direct_absorption_at_589_nm_per_μm": 8.3, "efficiency_of_an_ideal_solar_cell_0.5_μm_thick_by_direct_absorption_percent": 24.4}, "ground_state": {"method": "r²SCAN", "program": "dft", "energy_above_hull_meV_per_atom": 56, "magnetic_order": "ferrimagnetic", "kind_of_order_is_decided_in_this_method": false}, "notes_on_the_results": {"notes": ["Every transition is moved up by 1.42 eV, which makes the least direct gap 1.80 eV, as in HSE06. The band gap in HSE06 is 1.67 eV, and without a phonon or the flip of a spin nothing is absorbed between the two.", "The transition across r²SCAN's least direct gap, at the zone-boundary point k = (0.5, 0, 0.5), is forbidden or nearly so: its Kane energy 2|p|²/m is under 0.01 eV. The first transition at that point whose mean Kane energy is 1 eV or more lies 2.18 eV higher. But absorption is strong just above that gap, so the transition across the least direct gap doesn't describe the edge.", "The polarisations' onsets lie close together: their spread, from where one reaches 1 per μm to where all do, is 0.02 eV.", "Up to 9 eV, the mean ε₂, smoothed by 0.1 eV, has 5 peaks, of which the lowest in energy and the most prominent are 3.1 at 2.2 eV, 5.2 at 3.2 eV, 5.2 at 4.6 eV and 5.3 at 6.1 eV.", "Light of 589 nm lies above the direct gap, so the index there is the real part of a complex one, which we haven't tested and which can change fast with the wavelength. The mean index doesn't rise from 656 nm to 486, where it is 3.13 and 2.74, so it has no Abbe number.", "Sunlight (AM1.5G) offers 23.4 mA/cm² above the band gap of 1.67 eV, of which a film 500 nm thick on a mirror, with no reflection at its front, absorbs 19.4 by direct transitions. With only the radiative loss of a perfect absorber with that gap, a film's efficiency would be 24.4%. That is as uncertain as the absorption near the edge.", "The shift exceeds the gap that it corrects, so the strength of the absorption near the edge is uncertain. Where that absorption is strong, the index is uncertain too, even at long wavelengths. In a magnet one shift for all transitions is crude, and those within an ion's own shell, which colour many such crystals, are missing.", "The remaining notes are on the crystal's structure and ground state.", "The crystal's relaxation began in space group Cmcm with 12 atoms in the primitive cell, and didn't keep that symmetry.", "The magnetic order is undecided, since the runs disagree on how the lowest states rank.", "Against the structure on which the magnetic orders were first compared, the lowest one's relaxation shifts atoms by up to 0.11 Å.", "Calculated moments can open a gap as narrow as this crystal's in one that is really a metal, as r²SCAN's do in TaSe₂, though a real gap may also be wider."]}, "run_times": {"this_property": ["HSE06 single point with band energies (24 atoms, 18 k-points, bands at 10 k-points, spin-polarised): 2.4 min on 32 vCPUs (Intel Xeon).", "r²SCAN single point with independent-particle optics (24 atoms, 270 k-points, 135-point k-mesh for the optics, 246 bands, k·p interpolation between the k-points, spin-polarised): 7.5 min on 16 vCPUs (Intel Xeon).", "r²SCAN single point with independent-particle optics (24 atoms, 270 k-points, 1 k-point for the optics, 70 empty bands, spin-polarised): 14 min on 16 vCPUs (Intel Xeon).", "Together these used 7.1 vCPU-hours."]}}